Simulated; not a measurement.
{"formula": "WC", "space_group": "P-6m2", "property": "sound speeds, the Debye temperature, and rough estimates of the thermal conductivity", "method": {"name": "Christoffel's equation for sound, starting from the crystal as relaxed in rev-vdW-DF2", "program": "VASP 6.6.1", "run_in": "rev-vdW-DF2", "by_quantity": ["Debye temperature, longitudinal speed of sound, transverse speed of sound: rev-vdW-DF2, from the elastic constants"], "in_general": "The elastic constants, from strained cells in the ground state's own method, give the speeds and the Debye temperature. Cahill's model gives the conductivity of a glass, and Slack's formula a rough one for the crystal, with no scattering calculated and the anharmonicity guessed from Poisson's ratio. In our test on 51 measured crystals, with r²SCAN's elastic constants, Slack's was typically off by a factor of 2.6, either way. The ground state's own program gives the stresses. Our own scripts fit the elastic constants to them, and apply the published formulas."}, "values": {"longitudinal_sound_speed_of_a_polycrystal_in_km/s": 7.06, "shear_sound_speed_of_a_polycrystal_in_km/s": 4.28, "Debye_mean_of_the_sound_speeds_in_km/s": 4.71, "highest_sound_speed_in_any_direction_in_km/s": 7.84, "lowest_sound_speed_in_any_direction_in_km/s": 3.9, "acoustic_impedance_of_a_polycrystal_in_MRayl": 109.9, "Debye_temperature_from_the_elastic_constants_in_K": 642, "least_lattice_thermal_conductivity_at_300_K_by_Cahill's_model_in_W/(m_K)": 1.42, "lattice_thermal_conductivity_at_300_K_by_Slack's_formula_in_W/(m_K)": null}, "structure": {"cell": {"a": 2.913, "c": 2.842}, "sites": [["W", "1a", 0, 0, 0], ["C", "1d", "1/3", "2/3", 0.5]], "relaxed_in": "rev-vdW-DF2", "starting_structure": "a measured one from the Crystallography Open Database"}, "notes_on_the_results": {"notes": ["Sound, from the elastic constants by VASP's rev-vdW-DF2: in a polycrystal 7.06 km/s lengthwise and 4.28 in shear, from a bulk modulus of 394 GPa, a shear modulus of 285 GPa and a density of 15.57 g/cm³. Its acoustic impedance is 109.9 MRayl.", "The three waves' speeds in km/s are 6.76, 4.44 and 3.90 along a; 7.84, 4.44 and 4.44 along c. Over all directions they range from 3.90 to 7.84.", "Debye temperature: 642 K, from a mean speed of 4.71 km/s, which is over the single crystal's directions and weights the slowest waves most.", "Cahill's model gives 1.42 W/(m K) at 300 K for the conductivity that its lattice would have as a glass, which is roughly the least that it could have.", "In rev-vdW-DF2 it is a metal, whose electrons carry and scatter heat, so Slack's estimate is left out."]}, "run_times": {"this_calculation": ["The learned potential PET-OMat, finite-difference Hessian to precondition DFT's relaxation, 4 runs (2 atoms): 1 to 8 s each on 4 vCPUs (Intel Xeon), summing to 17 s.", "VASP, rev-vdW-DF2 relaxation in a fixed cell for the elastic constants, 4 runs (2 atoms, 22,736 k-points): from 48 s (1 step) to 14 min (3 steps) on 16 vCPUs, summing to 30 min.", "Together these used 7.9 vCPU-hours."]}}